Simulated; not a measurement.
{"series": "recombinative desorption, as the reaction changes (crystal: Si; face: (001)-2×1; cover of the other sites: H; site: facing atoms of two dimer rows)", "what_changes": "the reaction", "about": "These values are gathered from the members' own records, and the series may have further members that aren't given here. A pair of members is compared in the methods that have both. The methods disagree on it if two put it in opposite orders, each by more than any stated margin, and it's otherwise too close to tell if one is within that margin. Signs are counted likewise. A percentage is null where the mean size is within the margin. Agreement between methods doesn't show that they're right.", "quantities": [{"quantity": "the reaction energy, in eV", "methods_and_checks": ["Plane-wave PAW DFT on slabs in the DFT code, with no zero-point terms. A learned potential proposed the structures, r²SCAN+rVV10 converged them, and any other method is a single point on those. This sort of step missed our check against measurements. Against 6 measured barriers to the desorption of H₂ from Si, Ge and diamond, and of HCl and HBr from Ge, with zero-point terms added and the lowest of our mechanisms for each, r²SCAN+rVV10 was off by 0.33 eV on average (15% of their mean size), and too high in 4. On the same structures the error was 0.34 eV (15%) in HSE06-D3(BJ), 0.43 eV (19%) in rev-vdW-DF2, 0.49 eV (21%) in RPBE. Of 8 differences over 0.3 eV between those cases, r²SCAN+rVV10 had the right sign in 8, and was off by 0.63 eV (39%) on average. Most of the references rest on desorption peaks with an assumed prefactor, and are uncertain by about 15%. The largest misses, on diamond, are each for one mechanism. RPBE has no dispersion term, so can put a state that dispersion binds, as it does a large adsorbed molecule, far too high. The methods' agreement is therefore also counted without it."], "members": [{"member": "Cl* + H* → HCl(g), at facing atoms of two dimer rows (Si–Cl and Si–H)", "note": "Its own record lists a doubt.", "r²SCAN+rVV10": 3.19, "HSE06-D3(BJ)": 3.18, "rev-vdW-DF2": 3.15, "RPBE": 2.8, "ωB97M-V": 3.54}, {"member": "H* + H* → H₂(g), at facing atoms of two dimer rows (Si–H and Si–H)", "r²SCAN+rVV10": 2.34, "HSE06-D3(BJ)": 2.36, "rev-vdW-DF2": 2.3, "RPBE": 2.14}], "agreement": {"margin": 0.03, "all methods but RPBE": {"on_each_member's_sign": {"agree": 2, "disagree": 0}, "on_each_pair's_order": {"agree": 1, "disagree": 0}}, "all methods": {"on_each_member's_sign": {"agree": 2, "disagree": 0}, "on_each_pair's_order": {"agree": 1, "disagree": 0}}, "HSE06-D3(BJ) against r²SCAN+rVV10": {"on_each_member's_sign": {"agree": 2, "disagree": 0}, "on_each_pair's_order": {"agree": 1, "disagree": 0}, "mean_difference": 0.005, "mean_absolute_difference_as_percent_of_the_mean_size": 0.5, "mean_absolute_difference_in_changes_between_members_as_percent_of_their_mean_size": 3.5}, "rev-vdW-DF2 against r²SCAN+rVV10": {"on_each_member's_sign": {"agree": 2, "disagree": 0}, "on_each_pair's_order": {"agree": 1, "disagree": 0}, "mean_difference": -0.04, "mean_absolute_difference_as_percent_of_the_mean_size": 1.4, "mean_absolute_difference_in_changes_between_members_as_percent_of_their_mean_size": 0.0}, "RPBE against r²SCAN+rVV10": {"on_each_member's_sign": {"agree": 2, "disagree": 0}, "on_each_pair's_order": {"agree": 1, "disagree": 0}, "mean_difference": -0.295, "mean_absolute_difference_as_percent_of_the_mean_size": 10.7, "mean_absolute_difference_in_changes_between_members_as_percent_of_their_mean_size": 22.4}}}]}